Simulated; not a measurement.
{"formula": "Zr2Co2Sn", "space_group": "Cmmm", "property": "electric field gradients and quadrupole couplings", "method": {"name": "r²SCAN", "program": "dft", "known_error": "In our tests on 74 crystals, none a known magnet or with a U, 83 quadrupole couplings lay typically 10% from the measured ones, but small ones can be far off, and in four salts with nearly degenerate d orbitals Fe's Mössbauer splittings were mostly 1.6 to 3 times too large."}, "notes": ["The gradients are for atoms at rest. Vzz is the tensor's principal value of largest size. A coupling is the size of eQVzz/h, for the isotope's tabulated quadrupole moment Q (Stone, IAEA, INDC(NDS)-0833, 2021).", "Spin–orbit coupling is left out, which can move the gradients at and beside Sn. In our tests it moved some heavy elements' by next to nothing, and Bi's in Bi₂Se₃ by over half.", "The gradients are those of the magnetic state, whose order, uneven filling of the orbitals or slight distortion can give a site a gradient or an asymmetry that the structure's symmetry forbids. Where it makes a site's atoms differ, the largest is given. An NQR line leaves out the hyperfine field of that order, which would split it.", "The remaining notes are on the crystal's structure and ground state.", "r²SCAN puts the magnetic metals Cr, Fe and Co too low in energy beside many of their compounds, so one that has been made can seem unstable, most of all where that element is among its competing phases.", "A non-collinear magnetic order, of which none was calculated, may be lower.", "r²SCAN can give a metal moments that are too large, or that the real one lacks, and can choose the wrong order."], "caution": "Some of these results are doubtful; see the notes after them.", "values": {"sites": {"Zr": {"Vzz_1e21_V_per_m2": -4.68, "asymmetry": 0.05, "isotope": "91Zr", "quadrupole_coupling_size_MHz": 19.9, "highest_NQR_line_MHz": 5.97}, "Co": {"Vzz_1e21_V_per_m2": 4.32, "asymmetry": 0.91, "Vzz_axis": "along c", "isotope": "59Co", "quadrupole_coupling_size_MHz": 43.9, "highest_NQR_line_MHz": 8.56}, "Sn": {"Vzz_1e21_V_per_m2": 15.7, "asymmetry": 0.92}}}, "structure": {"cell": {"a": 4.014, "b": 13.277, "c": 3.32}, "sites": [["Zr", "4i", 0, 0.1394, 0], ["Co", "4j", 0, 0.3011, 0.5], ["Sn", "2c", 0.5, 0, 0.5]], "relaxed_in": "r²SCAN", "starting_structure": "a calculated one from the Alexandria database"}, "ground_state": {"method": "r²SCAN", "program": "dft", "energy_above_hull_meV_per_atom": 48, "magnetic_order": "antiferromagnetic"}, "notes_on_the_results": {"notes": ["By Löwdin's projections, Co's d orbitals hold 7.82 electrons, and dxy + dx²−y² − (dxz + dyz)/2 − dz² is −0.05, with z along the axis of Vzz. These counts move charge from anions to cations, so they compare only between sites with like neighbours, and to about 0.03 electron. A positive imbalance makes Vzz more positive, but uneven p orbitals, which aren't counted, often outweigh it.", "At Zr and Sn, a coarser mesh of k-points may change the gradient by up to a quarter, or by 0.04 × 10²¹ V/m² where it is small.", "Where the asymmetry is near 1, Vzz's sign and axis say little.", "The remaining notes are on the crystal's structure and ground state.", "Another structure of this formula, one built by analogy in space group P4/mbm, lies 28 meV per atom below the crystal.", "In its magnetic order, a distortion strains the crystal by up to 0.6% and shifts atoms by up to 0.03 Å, which is averaged out in the structure that is given."]}, "run_times": {"this_property": ["r²SCAN single point with electric field gradients, 2 runs (10 atoms, spin-polarised): 67 s (1,040 k-points) and 2.1 min (2,160 k-points) on 16 vCPUs (AMD EPYC).", "r²SCAN single point (10 atoms, 480 k-points, spin-polarised): 40 s on 16 vCPUs (AMD EPYC).", "Together these used 62 vCPU-minutes."]}}